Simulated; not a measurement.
{"formula": "YSn3S6", "space_group": "P2_1/m", "property": "Bader charges", "method": {"name": "r²SCAN, with Bader's analysis of the density", "program": "our DFT code", "known_error": "In our tests on over 100 crystals, our DFT code's and VASP's mean charges of an element differed by 0.01 e in the median, and by about 0.3 e at most, in perchlorates, where our DFT code's match a calculation with all the electrons."}, "notes": ["Sites are numbered by element in the order of the structure's list, and are given only where an element's atoms differ by 0.05 e or more.", "A Bader charge is not an oxidation state: in a salt it's usually smaller, and in an alloy it also counts how the atoms share the space.", "Our own script averages the atoms' charges, and gives any maximum of the density on a bond between two like atoms of a non-metal or metalloid to those atoms.", "Electrons between the atoms, as in an electride, count as an atom's unless the density has a maximum there.", "The values leave out spin–orbit coupling."], "structure": {"cell": {"a": 11.257, "b": 3.831, "c": 12.776, "beta": 118.07}, "sites": [["Y", "2e", 0.221, 0.25, 0.0668], ["Sn", "2e", 0.3711, 0.25, 0.5143], ["Sn", "2e", 0.6294, 0.25, 0.1492], ["Sn", "2e", 0.9424, 0.25, 0.7449], ["S", "2e", 0.102, 0.25, 0.4017], ["S", "2e", 0.2037, 0.25, 0.8248], ["S", "2e", 0.5852, 0.25, 0.9272], ["S", "2e", 0.6239, 0.25, 0.3517], ["S", "2e", 0.7307, 0.25, 0.7592], ["S", "2e", 0.9783, 0.25, 0.0865]], "relaxed_in": "r²SCAN", "starting_structure": "a calculated one from the Alexandria database"}, "values": {"mean_charges_e": {"Y": 2.02, "Sn": 1.35, "S": -1.01}, "charges_of_unlike_sites_e": {"Sn1": 1.02, "Sn2": 1.39, "Sn3": 1.63, "S1": -0.85, "S2": -0.98, "S3": -1.1, "S4": -0.93, "S5": -1.08, "S6": -1.13}, "mean_basin_volumes_Å3": {"Y": 14.5, "Sn": 19.3, "S": 28.0}}, "ground_state": {"method": "r²SCAN", "program": "our DFT code", "energy_above_hull_meV_per_atom": 90, "magnetic_order": "none"}, "run_times": {"this_property": ["Our DFT code, r²SCAN single point with Bader charges (20 atoms, 192 k-points): 25 s on 16 vCPUs (AMD EPYC)."]}}